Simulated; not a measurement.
{"series": "Loss of nacnac from M(nacnac) as a radical, in the gas", "what_changes": "the central atom, M", "about": "These values are gathered from the members' own records, and the series may have further members that aren't given here. A pair of members is compared in the methods that have both. The methods disagree on it if two put it in opposite orders, each by more than any stated margin, and it's otherwise too close to tell if one is within that margin. Signs are counted likewise. A percentage is null where the mean size is within the margin. Agreement between methods doesn't show that they're right.", "quantities": [{"quantity": "the reaction's enthalpy at 298 K, in kJ/mol", "methods_and_checks": [{"for": ["Li(nacnac)", "Ga(nacnac)", "In(nacnac)"], "about": "Single points, in Gaussian bases, on PBE0-D3(BJ) structures, with shared vibrational and spin–orbit terms. CCSD(T) is in a triple-zeta basis, with MP2's correction to quadruple zeta. A member may never have been made. The check that follows covers only the members that are marked as within it. On 36 measured main-group bond enthalpies (nearly all to H, halogens or alkyls, and none of them to Ga or In), ωB97M-V is off by a mean of 10 kJ/mol (3.1%), and passes the marks that were set beforehand."}, {"for": ["Cu(nacnac)", "Ag(nacnac)"], "about": "Single points, in Gaussian bases, on PBE0-D3(BJ) structures, with shared vibrational and spin–orbit terms. CCSD(T) is in a triple-zeta basis, with MP2's correction to quadruple zeta. A member may never have been made. The check that follows covers only the members that are marked as within it. On 30 measured transition metals' bond enthalpies (nearly all to F, Cl or methyl, and none of them to Zr or Hf), ωB97M-V is off by a mean of 18 kJ/mol (4.8%), and passes the marks that were set beforehand."}], "members": [{"member": "Li(nacnac)", "ωB97M-V": 397.8, "PBE0-D3(BJ)": 381.2, "r²SCAN-D4": 377.6, "ωB97M(2)": 394.4, "CCSD(T)": 395.3}, {"member": "Cu(nacnac)", "note": "ωB97M-V's reaction energy is 38 kJ/mol below CCSD(T)'s 389 (both electronic), so the main value is unsure. The DFT code warned of Cu in CCSD(T) (reference not lowest), so that method's value is less sure.", "ωB97M-V": 343.1, "PBE0-D3(BJ)": 332.4, "r²SCAN-D4": 364.0, "ωB97M(2)": 381.3, "CCSD(T)": 380.8}, {"member": "Ag(nacnac)", "ωB97M-V": 219.3, "PBE0-D3(BJ)": 199.6, "r²SCAN-D4": 205.5, "ωB97M(2)": 227.2, "CCSD(T)": 222.1}, {"member": "Ga(nacnac)", "ωB97M-V": 383.9, "PBE0-D3(BJ)": 384.9, "r²SCAN-D4": 388.8, "ωB97M(2)": 400.2, "CCSD(T)": 391.3}, {"member": "In(nacnac)", "note": "In has a degenerate ground state, whose spin–orbit lowering (about 19 kJ/mol to first order) is treated only roughly, and may be missed in part or wholly. Every method shares that error.", "ωB97M-V": 324.2, "PBE0-D3(BJ)": 321.7, "r²SCAN-D4": 324.9, "ωB97M(2)": 338.0, "CCSD(T)": 328.9}], "agreement": {"margin": 4.0, "all methods": {"on_each_member's_sign": {"agree": 5, "disagree": 0}, "on_each_pair's_order": {"agree": 9, "disagree": 1}}, "PBE0-D3(BJ) against ωB97M-V": {"on_each_member's_sign": {"agree": 5, "disagree": 0}, "on_each_pair's_order": {"agree": 9, "disagree": 0, "too_close_to_tell": 1}, "mean_difference": -9.7, "mean_absolute_difference_as_percent_of_the_mean_size": 3.0, "mean_absolute_difference_in_changes_between_members_as_percent_of_their_mean_size": 13.3}, "r²SCAN-D4 against ωB97M-V": {"on_each_member's_sign": {"agree": 5, "disagree": 0}, "on_each_pair's_order": {"agree": 9, "disagree": 1}, "mean_difference": -1.5, "mean_absolute_difference_as_percent_of_the_mean_size": 3.6, "mean_absolute_difference_in_changes_between_members_as_percent_of_their_mean_size": 24.2}, "ωB97M(2) against ωB97M-V": {"on_each_member's_sign": {"agree": 5, "disagree": 0}, "on_each_pair's_order": {"agree": 9, "disagree": 1}, "mean_difference": 14.6, "mean_absolute_difference_as_percent_of_the_mean_size": 4.8, "mean_absolute_difference_in_changes_between_members_as_percent_of_their_mean_size": 22.0}, "CCSD(T) against ωB97M-V": {"on_each_member's_sign": {"agree": 5, "disagree": 0}, "on_each_pair's_order": {"agree": 9, "disagree": 0, "too_close_to_tell": 1}, "mean_difference": 10.0, "mean_absolute_difference_as_percent_of_the_mean_size": 3.3, "mean_absolute_difference_in_changes_between_members_as_percent_of_their_mean_size": 20.4}}}]}